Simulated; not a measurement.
{"material": "CuZn(110) on YF₃(001) (β-YF₃ structure)", "family": "metal films on oxides and halides", "design": {"metal": "CuZn(110)", "substrate": "YF3(001)"}, "interface": "CuZn(110) on YF₃(001) (β-YF₃ structure)", "metal_structure": "caesium chloride", "model": "A clean film on a clean face, at 0 K. It is strained to a common cell with at least six of its atoms to a layer, and never to a smaller one or a multiple of that, even where the two lattices match, so it usually meets the face at many different sites. The work of adhesion is the work to part them, or twice the metal's surface energy if that is less. The contact angle follows from it by the Young–Dupré equation.", "method": "r²SCAN+rVV10 with PAW at 450 eV, in the DFT code. The learned potential PET-MAD searched for the face's reconstruction and the film's placing, and DFT relaxed the lowest that it found, with the ceramic's lower half held and the film's outer layers rigid. There is no dipole correction. Each material's crystal and surface energy, and an insulator's band edges, were calculated once beforehand, and aren't among this design's timed runs.", "check_against_measurements": {"summary": "The work of adhesion was compared with published wetting, mostly read at second hand (Harding 1970, Ogino 1973, Li 1992, Gladkikh 2015, and others). Nearly all is of liquid drops, whose works were divided by 0.78, the median ratio of the liquids' measured tensions to the calculated surface energies. On 46 pairs, changes were 0.73 J/m² off, against 0.84 for predicting none, but changes of substrate alone were no better than predicting none, and Fe, Co and Ni on silica came out about 1 J/m² too low. So the least change is supported only for a change of metal. A single contact angle, fitted to all pairs, does better, at 0.60. Pairs that reacted in the laboratory were left out, though some are allowed here, such as Ti on MgO. The angle was not scored, and the height and the barrier are unchecked. Three pairs that were found later, on Y₂O₃ and BaTiO₃, were missed by 0.4 to 0.6 J/m², and leave those figures nearly as they are. Only 16 of the listed crystals were compared, so the rest are unchecked, as are films of Sb, Bi and compounds.", "properties": {"work of adhesion": {"bar": "missed, with an error in a change of 0.73 J/m² where at most 0.45 was allowed, and 73% of signs right where 80% were needed", "least_change_taken_as_resolved": "0.8 J/m²"}}, "failed": {"a work of adhesion's change between two substrates": "an error in a change of 0.68 J/m², against a bar of 0.45 and 0.60 for predicting no change"}}, "known_limit": "The work to part is the strained film's, while the metal's surface energy is the unstrained one. The contact angle, the cap on the work of adhesion and any interface energy therefore mix the two, and may be biased where the strain changes the film's area by over 5%, as it does in this cell. The size of that bias wasn't calculated.", "warnings": ["The film is perfectly ordered, and none of its elements is let gather at a face. Its contact angle is only formal."], "work_of_adhesion_J_per_m2": 0.52, "work_to_part_J_per_m2": 0.52, "work_to_part_before_sides_relax_J_per_m2": 0.77, "work_to_part_by_PET_MAD_J_per_m2": 0.42, "given_back_as_sides_relax_J_per_m2": {"film": 0.07, "ceramic": 0.18}, "contact_angle_degrees": 133, "metal_surface_energy_J_per_m2": 1.61, "ceramic_surface_energy_mean_of_both_faces_J_per_m2": 1.05, "first_layer_above_highest_ceramic_atom_angstrom": 2.32, "first_layer_to_nearest_ceramic_atom": {"Cu–F": {"least_angstrom": 2.84, "mean_angstrom": 3.3, "film_atoms": 12, "film_atoms_near_the_least": 5, "near_means_within_angstrom": 0.35}, "Cu–Y": {"least_angstrom": 3.39, "mean_angstrom": 3.95, "film_atoms": 12, "film_atoms_near_the_least": 4, "near_means_within_angstrom": 0.35}, "Zn–F": {"least_angstrom": 2.06, "mean_angstrom": 2.8, "film_atoms": 12, "film_atoms_near_the_least": 6, "near_means_within_angstrom": 0.35}, "Zn–Y": {"least_angstrom": 3.18, "mean_angstrom": 3.56, "film_atoms": 12, "film_atoms_near_the_least": 5, "near_means_within_angstrom": 0.35}}, "in_the_top_angstrom_of_a_cell_of_the_bare_face": "3 F and 1 Y", "area_angstrom2": 130.6, "film_principal_strains": [-0.0394, -0.0518], "angle_as_laid_between_film_shortest_in_plane_bond_and_face_shortest_repeat_degrees": 0.0, "k_mesh": [4, 2, 1], "electron_barrier_with_HSE06_edges_eV": 4.3, "ceramic_HSE06_gap_on_its_mesh_eV": 10.32, "barrier_range_over_the_middle_atoms_eV": 1.21, "barrier_definition": "The bulk's HSE06 conduction edge, lined up on the electrostatic potential at the slab's middle atoms, less the slab's r²SCAN+rVV10 Fermi level. The range is the span of those atoms' line-ups. That span is between single sites of a thin, relaxed slab, and isn't the mean's error. In 173 test designs the innermost atoms alone moved the mean by at most about 0.25 eV.", "bulk_HSE06_and_r2SCAN_edges_seconds_on_16_CPUs": 31, "crystals": ["YF₃ is indexed in Pnma, with a = 6.364 Å, b = 6.838 Å, c = 4.347 Å, as DFT relaxed it. It started from the Crystallography Open Database's entry 4124705, which PET-MAD relaxed first.", "CuZn is indexed in Pm-3m, with a = 2.906 Å, as DFT relaxed it. It started from the Crystallography Open Database's entry 9008814, which PET-MAD relaxed first."], "structure_relaxed_by_PET_MAD": {"cell_angstrom": [[0.0, 6.838, 0.0], [-19.093, 0.0, 0.0], [0.0, 0.0, 28.1]], "elements": ["F", "F", "F", "F", "F", "F", "F", "F", "F", "Y", "Y", "Y", "Y", "Y", "Y", "F", "F", "F", "F", "F", "F", "F", "F", "F", "F", "F", "F", "F", "F", "F", "F", "F", "F", "Y", "Y", "Y", "Y", "Y", "Y", "F", "F", "F", "F", "F", "F", "F", "F", "F", "F", "F", "F", "F", "F", "F", "F", "F", "F", "Y", "Y", "Y", "Y", "Y", "Y", "F", "F", "F", "F", "F", "F", "F", "F", "F", "F", "F", "F", "F", "F", "F", "F", "F", "F", "Y", "Y", "Y", "Y", "Y", "Y", "F", "F", "F", "F", "F", "F", "F", "F", "F", "Zn", "Zn", "Zn", "Zn", "Zn", "Zn", "Zn", "Zn", "Zn", "Zn", "Zn", "Zn", "Cu", "Cu", "Cu", "Cu", "Cu", "Cu", "Cu", "Cu", "Cu", "Cu", "Cu", "Cu", "Zn", "Zn", "Zn", "Zn", "Zn", "Zn", "Zn", "Zn", "Zn", "Zn", "Zn", "Zn", "Cu", "Cu", "Cu", "Cu", "Cu", "Cu", "Cu", "Cu", "Cu", "Cu", "Cu", "Cu", "Zn", "Zn", "Zn", "Zn", "Zn", "Zn", "Zn", "Zn", "Zn", "Zn", "Zn", "Zn", "Cu", "Cu", "Cu", "Cu", "Cu", "Cu", "Cu", "Cu", "Cu", "Cu", "Cu", "Cu", "Zn", "Zn", "Zn", "Zn", "Zn", "Zn", "Zn", "Zn", "Zn", "Zn", "Zn", "Zn", "Cu", "Cu", "Cu", "Cu", "Cu", "Cu", "Cu", "Cu", "Cu", "Cu", "Cu", "Cu"], "positions_angstrom": [[-10.208, 3.184, 5.501], [-3.843, 3.184, 5.501], [-16.572, 3.184, 5.501], [-10.207, 0.232, 5.5], [-3.842, 0.232, 5.5], [-16.571, 0.232, 5.5], [-12.457, 5.128, 6.167], [-6.093, 5.128, 6.167], [-18.822, 5.128, 6.167], [-8.748, 1.709, 6.3], [-2.383, 1.709, 6.3], [-15.112, 1.709, 6.3], [-10.352, 5.128, 6.665], [-3.988, 5.128, 6.665], [-16.717, 5.128, 6.665], [-6.647, 1.709, 6.825], [-0.283, 1.709, 6.825], [-13.012, 1.709, 6.825], [-8.39, 3.858, 6.897], [-2.026, 3.858, 6.897], [-14.755, 3.858, 6.897], [-8.39, 6.398, 6.897], [-2.026, 6.398, 6.897], [-14.755, 6.398, 6.897], [-11.573, 3.779, 8.04], [-5.208, 3.779, 8.04], [-17.937, 3.779, 8.04], [-11.573, 6.478, 8.039], [-5.208, 6.478, 8.039], [-17.937, 6.478, 8.039], [-9.711, 1.71, 8.199], [-3.347, 1.71, 8.199], [-16.075, 1.71, 8.199], [-7.102, 5.129, 8.245], [-0.738, 5.129, 8.245], [-13.466, 5.129, 8.245], [-11.897, 1.71, 8.853], [-5.532, 1.71, 8.853], [-18.261, 1.71, 8.853], [-9.408, 5.129, 8.955], [-3.043, 5.129, 8.955], [-15.772, 5.129, 8.955], [-7.421, 2.987, 9.094], [-1.056, 2.987, 9.094], [-13.785, 2.987, 9.094], [-7.421, 0.432, 9.094], [-1.056, 0.432, 9.094], [-13.785, 0.432, 9.094], [-10.568, 2.978, 10.271], [-4.22, 2.995, 10.286], [-16.938, 2.99, 10.269], [-10.572, 0.432, 10.271], [-4.224, 0.43, 10.293], [-16.92, 0.43, 10.258], [-12.508, 5.107, 10.429], [-6.14, 5.129, 10.451], [-18.861, 5.143, 10.423], [-8.689, 1.702, 10.527], [-2.349, 1.718, 10.522], [-15.072, 1.708, 10.578], [-10.265, 5.123, 11.023], [-3.9, 5.132, 11.1], [-16.689, 5.132, 10.999], [-6.502, 1.711, 11.192], [-0.118, 1.712, 11.162], [-12.857, 1.698, 11.161], [-8.4, 3.821, 11.332], [-2.005, 3.823, 11.273], [-14.829, 3.853, 11.39], [-8.4, 6.412, 11.308], [-2.006, 6.451, 11.257], [-14.816, 6.411, 11.44], [-11.42, 3.86, 12.522], [-5.176, 3.861, 12.552], [-17.88, 3.892, 12.568], [-11.473, 6.37, 12.5], [-5.204, 6.396, 12.573], [-17.811, 6.39, 12.553], [-9.665, 1.689, 12.546], [-3.376, 1.703, 12.552], [-16.141, 1.736, 12.549], [-7.114, 5.125, 12.644], [-0.77, 5.171, 12.625], [-13.4, 5.076, 12.644], [-11.758, 1.695, 13.07], [-5.456, 1.707, 13.141], [-18.228, 1.724, 13.129], [-9.227, 5.133, 13.378], [-2.87, 5.154, 13.202], [-15.206, 5.085, 13.851], [-7.176, 3.092, 13.7], [-0.896, 3.122, 13.656], [-13.434, 3.054, 13.594], [-7.282, 0.359, 13.649], [-0.786, 0.316, 13.638], [-13.407, 0.29, 13.732], [-13.09, 7.347, 15.842], [-17.941, 7.37, 16.144], [-14.779, 5.027, 15.8], [-30.668, 9.595, 16.051], [-22.718, 7.365, 15.846], [-19.562, 5.171, 16.198], [-16.429, 9.586, 15.914], [-27.474, 7.496, 15.508], [-24.359, 5.181, 15.955], [-21.163, 9.716, 15.507], [-29.068, 5.088, 15.308], [-25.918, 9.874, 15.857], [-14.005, 9.572, 16.42], [-18.802, 9.664, 16.378], [-15.537, 7.377, 16.401], [-12.241, 5.07, 16.359], [-23.501, 9.669, 16.286], [-20.372, 7.502, 16.363], [-17.178, 5.057, 16.424], [-28.323, 9.77, 16.37], [-25.067, 7.522, 16.307], [-21.957, 5.058, 16.386], [-29.758, 7.287, 16.314], [-26.812, 5.259, 16.436], [-14.733, 8.458, 18.516], [-19.552, 8.518, 18.476], [-16.296, 6.194, 18.482], [-13.17, 10.797, 18.471], [-24.376, 8.577, 18.483], [-21.129, 6.256, 18.446], [-17.954, 10.773, 18.489], [-29.068, 8.513, 18.475], [-25.912, 6.323, 18.483], [-22.758, 10.815, 18.472], [-30.69, 6.245, 18.484], [-27.476, 10.77, 18.493], [-12.356, 8.518, 18.244], [-17.132, 8.49, 18.405], [-13.945, 6.188, 17.906], [-29.866, 10.804, 18.269], [-21.971, 8.535, 18.205], [-18.709, 6.252, 18.388], [-15.566, 10.732, 18.088], [-26.748, 8.504, 17.839], [-23.521, 6.296, 18.234], [-20.364, 10.775, 18.29], [-28.311, 6.216, 18.252], [-25.115, 10.875, 18.201], [-13.172, 7.379, 20.545], [-17.946, 7.379, 20.545], [-14.764, 5.099, 20.545], [-30.674, 9.658, 20.545], [-22.719, 7.379, 20.545], [-19.537, 5.099, 20.545], [-16.355, 9.658, 20.545], [-27.492, 7.379, 20.545], [-24.31, 5.099, 20.545], [-21.128, 9.658, 20.545], [-29.083, 5.099, 20.545], [-25.901, 9.658, 20.545], [-13.968, 9.658, 20.545], [-18.741, 9.658, 20.545], [-15.559, 7.379, 20.545], [-12.377, 5.099, 20.545], [-23.514, 9.658, 20.545], [-20.332, 7.379, 20.545], [-17.15, 5.099, 20.545], [-28.288, 9.658, 20.545], [-25.106, 7.379, 20.545], [-21.923, 5.099, 20.545], [-29.879, 7.379, 20.545], [-26.697, 5.099, 20.545], [-14.764, 8.518, 22.6], [-19.537, 8.518, 22.6], [-16.355, 6.239, 22.6], [-13.172, 10.798, 22.6], [-24.31, 8.518, 22.6], [-21.128, 6.239, 22.6], [-17.946, 10.798, 22.6], [-29.083, 8.518, 22.6], [-25.901, 6.239, 22.6], [-22.719, 10.798, 22.6], [-30.674, 6.239, 22.6], [-27.492, 10.798, 22.6], [-12.377, 8.518, 22.6], [-17.15, 8.518, 22.6], [-13.968, 6.239, 22.6], [-29.879, 10.798, 22.6], [-21.923, 8.518, 22.6], [-18.741, 6.239, 22.6], [-15.559, 10.798, 22.6], [-26.697, 8.518, 22.6], [-23.514, 6.239, 22.6], [-20.332, 10.798, 22.6], [-28.288, 6.239, 22.6], [-25.106, 10.798, 22.6]]}, "structure_relaxed_by_DFT": {"cell_angstrom": [[0.0, 6.838, 0.0], [-19.093, 0.0, 0.0], [0.0, 0.0, 28.1]], "elements": ["F", "F", "F", "F", "F", "F", "F", "F", "F", "Y", "Y", "Y", "Y", "Y", "Y", "F", "F", "F", "F", "F", "F", "F", "F", "F", "F", "F", "F", "F", "F", "F", "F", "F", "F", "Y", "Y", "Y", "Y", "Y", "Y", "F", "F", "F", "F", "F", "F", "F", "F", "F", "F", "F", "F", "F", "F", "F", "F", "F", "F", "Y", "Y", "Y", "Y", "Y", "Y", "F", "F", "F", "F", "F", "F", "F", "F", "F", "F", "F", "F", "F", "F", "F", "F", "F", "F", "Y", "Y", "Y", "Y", "Y", "Y", "F", "F", "F", "F", "F", "F", "F", "F", "F", "Zn", "Zn", "Zn", "Zn", "Zn", "Zn", "Zn", "Zn", "Zn", "Zn", "Zn", "Zn", "Cu", "Cu", "Cu", "Cu", "Cu", "Cu", "Cu", "Cu", "Cu", "Cu", "Cu", "Cu", "Zn", "Zn", "Zn", "Zn", "Zn", "Zn", "Zn", "Zn", "Zn", "Zn", "Zn", "Zn", "Cu", "Cu", "Cu", "Cu", "Cu", "Cu", "Cu", "Cu", "Cu", "Cu", "Cu", "Cu", "Zn", "Zn", "Zn", "Zn", "Zn", "Zn", "Zn", "Zn", "Zn", "Zn", "Zn", "Zn", "Cu", "Cu", "Cu", "Cu", "Cu", "Cu", "Cu", "Cu", "Cu", "Cu", "Cu", "Cu", "Zn", "Zn", "Zn", "Zn", "Zn", "Zn", "Zn", "Zn", "Zn", "Zn", "Zn", "Zn", "Cu", "Cu", "Cu", "Cu", "Cu", "Cu", "Cu", "Cu", "Cu", "Cu", "Cu", "Cu"], "positions_angstrom": [[-10.208, 3.184, 5.501], [-3.843, 3.184, 5.501], [-16.572, 3.184, 5.501], [-10.207, 0.232, 5.5], [-3.842, 0.232, 5.5], [-16.571, 0.232, 5.5], [-12.457, 5.128, 6.167], [-6.093, 5.128, 6.167], [-18.822, 5.128, 6.167], [-8.748, 1.709, 6.3], [-2.383, 1.709, 6.3], [-15.112, 1.709, 6.3], [-10.352, 5.128, 6.665], [-3.988, 5.128, 6.665], [-16.717, 5.128, 6.665], [-6.647, 1.709, 6.825], [-0.283, 1.709, 6.825], [-13.012, 1.709, 6.825], [-8.39, 3.858, 6.897], [-2.026, 3.858, 6.897], [-14.755, 3.858, 6.897], [-8.39, 6.398, 6.897], [-2.026, 6.398, 6.897], [-14.755, 6.398, 6.897], [-11.573, 3.779, 8.04], [-5.208, 3.779, 8.04], [-17.937, 3.779, 8.04], [-11.573, 6.478, 8.039], [-5.208, 6.478, 8.039], [-17.937, 6.478, 8.039], [-9.711, 1.71, 8.199], [-3.347, 1.71, 8.199], [-16.075, 1.71, 8.199], [-7.102, 5.129, 8.245], [-0.738, 5.129, 8.245], [-13.466, 5.129, 8.245], [-11.897, 1.71, 8.853], [-5.532, 1.71, 8.853], [-18.261, 1.71, 8.853], [-9.408, 5.129, 8.955], [-3.043, 5.129, 8.955], [-15.772, 5.129, 8.955], [-7.421, 2.987, 9.094], [-1.056, 2.987, 9.094], [-13.785, 2.987, 9.094], [-7.421, 0.432, 9.094], [-1.056, 0.432, 9.094], [-13.785, 0.432, 9.094], [-10.564, 2.982, 10.252], [-4.218, 2.991, 10.261], [-16.936, 2.994, 10.246], [-10.564, 0.428, 10.247], [-4.228, 0.429, 10.269], [-16.92, 0.43, 10.242], [-12.502, 5.111, 10.4], [-6.142, 5.128, 10.409], [-18.86, 5.143, 10.39], [-8.692, 1.702, 10.521], [-2.348, 1.712, 10.523], [-15.073, 1.714, 10.58], [-10.257, 5.124, 11.04], [-3.908, 5.127, 11.091], [-16.688, 5.136, 11.016], [-6.494, 1.707, 11.148], [-0.107, 1.715, 11.124], [-12.839, 1.691, 11.114], [-8.392, 3.82, 11.306], [-2.01, 3.821, 11.244], [-14.833, 3.866, 11.353], [-8.394, 6.409, 11.284], [-2.017, 6.437, 11.223], [-14.817, 6.419, 11.414], [-11.43, 3.863, 12.494], [-5.193, 3.857, 12.509], [-17.895, 3.886, 12.523], [-11.479, 6.381, 12.466], [-5.221, 6.391, 12.53], [-17.828, 6.388, 12.528], [-9.683, 1.691, 12.503], [-3.402, 1.701, 12.51], [-16.169, 1.737, 12.512], [-7.128, 5.123, 12.651], [-0.794, 5.159, 12.624], [-13.403, 5.088, 12.638], [-11.771, 1.701, 13.055], [-5.475, 1.7, 13.11], [-18.258, 1.722, 13.116], [-9.261, 5.124, 13.312], [-2.902, 5.147, 13.148], [-15.23, 5.103, 13.772], [-7.186, 3.076, 13.64], [-0.909, 3.109, 13.6], [-13.475, 3.03, 13.471], [-7.292, 0.355, 13.601], [-0.835, 0.34, 13.525], [-13.419, 0.31, 13.68], [-13.118, 7.341, 15.842], [-17.91, 7.367, 16.157], [-14.76, 5.045, 15.772], [-30.656, 9.62, 16.036], [-22.703, 7.38, 15.883], [-19.54, 5.141, 16.172], [-16.382, 9.587, 15.968], [-27.467, 7.465, 15.553], [-24.356, 5.163, 15.956], [-21.135, 9.696, 15.609], [-29.057, 5.1, 15.331], [-25.912, 9.837, 15.834], [-13.974, 9.608, 16.377], [-18.764, 9.651, 16.352], [-15.514, 7.359, 16.385], [-12.273, 5.081, 16.324], [-23.507, 9.673, 16.278], [-20.331, 7.462, 16.321], [-17.148, 5.056, 16.365], [-28.302, 9.742, 16.328], [-25.068, 7.505, 16.297], [-21.948, 5.071, 16.327], [-29.797, 7.313, 16.273], [-26.781, 5.215, 16.387], [-14.73, 8.485, 18.453], [-19.536, 8.516, 18.42], [-16.323, 6.217, 18.426], [-13.134, 10.789, 18.426], [-24.348, 8.57, 18.442], [-21.126, 6.249, 18.388], [-17.952, 10.789, 18.426], [-29.069, 8.519, 18.423], [-25.906, 6.303, 18.431], [-22.752, 10.824, 18.412], [-30.666, 6.247, 18.432], [-27.473, 10.784, 18.445], [-12.358, 8.501, 18.182], [-17.119, 8.521, 18.356], [-13.948, 6.194, 18.009], [-29.839, 10.827, 18.177], [-21.943, 8.544, 18.142], [-18.723, 6.246, 18.342], [-15.536, 10.778, 18.12], [-26.73, 8.509, 17.875], [-23.513, 6.297, 18.177], [-20.368, 10.763, 18.243], [-28.297, 6.232, 18.105], [-25.117, 10.851, 18.187], [-13.17, 7.386, 20.478], [-17.943, 7.386, 20.478], [-14.761, 5.107, 20.478], [-30.672, 9.666, 20.478], [-22.716, 7.386, 20.478], [-19.534, 5.107, 20.478], [-16.352, 9.666, 20.478], [-27.489, 7.386, 20.478], [-24.307, 5.107, 20.478], [-21.125, 9.666, 20.478], [-29.08, 5.107, 20.478], [-25.898, 9.666, 20.478], [-13.965, 9.666, 20.478], [-18.738, 9.666, 20.478], [-15.556, 7.386, 20.478], [-12.374, 5.107, 20.478], [-23.512, 9.666, 20.478], [-20.329, 7.386, 20.478], [-17.147, 5.107, 20.478], [-28.285, 9.666, 20.478], [-25.103, 7.386, 20.478], [-21.92, 5.107, 20.478], [-29.876, 7.386, 20.478], [-26.694, 5.107, 20.478], [-14.761, 8.526, 22.533], [-19.534, 8.526, 22.533], [-16.352, 6.246, 22.533], [-13.17, 10.805, 22.533], [-24.307, 8.526, 22.533], [-21.125, 6.246, 22.533], [-17.943, 10.805, 22.533], [-29.08, 8.526, 22.533], [-25.898, 6.246, 22.533], [-22.716, 10.805, 22.533], [-30.672, 6.246, 22.533], [-27.489, 10.805, 22.533], [-12.374, 8.526, 22.533], [-17.147, 8.526, 22.533], [-13.965, 6.246, 22.533], [-29.876, 10.805, 22.533], [-21.92, 8.526, 22.533], [-18.738, 6.246, 22.533], [-15.556, 10.805, 22.533], [-26.694, 8.526, 22.533], [-23.512, 6.246, 22.533], [-20.329, 10.805, 22.533], [-28.285, 6.246, 22.533], [-25.103, 10.805, 22.533]]}, "run_times": ["search of a film's placings with PET-MAD (192 atoms): 317 s on 16 vCPUs (AMD EPYC).", "r²SCAN+rVV10 relaxation of a slab, 5 runs (96 to 192 atoms): 60 to 1,315 s each on 16 vCPUs (AMD EPYC, Intel Xeon).", "r²SCAN+rVV10 levels of a slab (192 atoms): 196 s on 16 vCPUs (AMD EPYC)."]}